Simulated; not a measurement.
{"formula": "TeF4", "space_group": "C2/c", "property": "effective masses", "method": {"name": "r²SCAN+rVV10 without spin–orbit coupling or phonons, as the bare bands' conductivity masses, averaged over each edge's carriers at 300 K", "program": "The DFT code and BoltzTraP2 26.3.1", "known_error": "We have no test on crystals of molecules, whose masses depend strongly on the functional, and whose real carriers often hop as small polarons."}, "notes": ["A carrier's mass is the harmonic mean over directions.", "The distance to the next band is the least at one k-point, among the states within 0.1 eV of the edge.", "Spin–orbit coupling on its heavy atoms can change the masses markedly.", "Values are capped at 50 mₑ. A heavier mass is only rough, and the interpolation's noise can make it far too light.", "Coordinates of k are in the reciprocal axes of the conventional cell.", "The remaining notes are on the crystal's structure and ground state.", "In a crystal of molecules, the gap in r²SCAN+rVV10 was typically 35 to 45% narrower than by G₀W₀ in our tests."], "values": {"electron_mass_mₑ": 1.2, "electron_masses_by_direction_mₑ": {"at 17° from [10−1]": 0.82, "along b": 1.1, "at 8° from [101]": 2.4}, "electron_density_of_states_mass_mₑ": 1.3, "effective_density_of_conduction_states_at_300_K_per_cm3": 3.7e+19, "conduction_bottom_at": "zone-boundary point k = (1, 0, 0)", "distance_to_the_next_conduction_band_eV": 0.91, "hole_mass_mₑ": 2.9, "hole_masses_by_direction_mₑ": {"along c": 1.0, "normal to the bc plane": 21, "along b": "over 50"}, "hole_density_of_states_mass_mₑ": 9.0, "effective_density_of_valence_states_at_300_K_per_cm3": 6.8e+20, "valence_top_at": "near k = (1, 0.17, 0)", "distance_to_the_next_valence_band_eV": 0.58}, "structure": {"cell": {"a": 8.907, "b": 4.73, "c": 7.606, "beta": 100.12}, "sites": [["Te", "4e", 0, 0.0659, 0.25], ["F", "8f", 0.1136, 0.1542, 0.49], ["F", "8f", 0.1345, 0.3374, 0.1897]], "relaxed_in": "r²SCAN+rVV10", "starting_structure": "a calculated one from the Open Quantum Materials Database"}, "ground_state": {"method": "r²SCAN+rVV10", "program": "dft", "energy_above_hull_meV_per_atom": 53, "magnetic_order": "none"}, "notes_on_the_results": {"notes": ["The valence band comes within 0.02 eV of its top at the zone-boundary point k = (1, 0, 0) too.", "Holes, whose edge lies at a point near k = (1, 0.17, 0): 1.02 mₑ along c, 20.8 normal to the bc plane and 51 along b, with a harmonic mean of 2.87. Their band comes within 0.02 eV of that edge at the zone-boundary point k = (1, 0, 0), where the gap counts as direct. Their density-of-states mass, with all bands and valleys, is 9.02 mₑ. At the edge's own wavevector, the next band lies 0.92 eV lower. Among the states within 0.1 eV of the edge, that vertical distance falls to about 0.58 eV.", "The remaining notes are on the crystal's structure and ground state.", "The crystal lies 53 meV per atom above another structure of this formula, a measured one (COD 1533107) in space group P2_12_12_1, whose strongest bonds, judged by their lengths, form chains."]}, "run_times": {"this_property": ["r²SCAN+rVV10 single point with band energies, 5 runs (10 atoms, 64 k-points): from 8 s (bands at 112 k-points) to 12 s (bands at 320 k-points) on 16 vCPUs (Intel Xeon), summing to 53 s.", "BoltzTraP2, band interpolation and Boltzmann transport (10 atoms, 3 bands, 638 irreducible k-points): 8 s on 4 vCPUs (AMD EPYC).", "Together these used 15 vCPU-minutes."]}}